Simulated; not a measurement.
{"formula": "Ni8PdP2", "space_group": "P-1", "property": "relaxed structure and formation energy", "method": {"name": "r²SCAN", "program": "dft", "known_error": "On alloys and other crystals with few anions or none in our tests, it missed measured formation enthalpies by 0.05 eV per atom and volumes by 1.5% on average. Its competing phases and elements may have used any of our builds. Put on one zero, their energies agreed within 0.13 meV per atom in nine of ten, but about one magnetic run in fifty ended in another state."}, "notes": ["A learned potential took the relaxation's first steps, and DFT finished it. No distortion of lower symmetry was looked for, except any that an order of spins or orbitals brings, so the crystal may be unstable against one.", "The hull is built from a list of measured and predicted phases of these elements, in the same method. Most of those were relaxed by a learned potential and then loosely by DFT, which in a few left the potential's cell as it was.", "In our tests the cohesive energies of 22 transition metals missed by 0.4 eV per atom on average, and a compound carries its elements' errors in proportion.", "The states at the Fermi level are averaged over about 0.1 eV.", "A label such as Ni1 counts that element's sites, in the structure's order.", "Our list of phases has no other structure of this formula, so none was compared."], "values": {"formation_energy_eV_per_atom": -0.229, "energy_above_hull_meV_per_atom": 107, "cohesive_energy_eV_per_atom": 4.6, "band_gap_eV": 0.0, "states_at_fermi_level_per_eV_per_atom": 0.86, "unenhanced_sommerfeld_coefficient_mJ_per_K2_per_mol_of_atoms": 2.02, "density_g_per_cm3": 8.65, "volume_Å3_per_atom": 11.14, "magnetic_order": "none", "dimensions_of_bonding": 3, "is_polar": false, "nearest_neighbours_Å": {"Ni–P": 2.19, "Ni–Pd": 2.53}, "neighbours": {"Ni1": "3 P (1 at 2.27, 1 at 2.28 and 1 at 2.38 Å), 8 Ni at 2.44 to 2.71 Å and 1 Pd at 2.66 Å", "Ni2": "2 P at 2.19 and 2.22 Å (111° apart), 8 Ni at 2.44 to 2.71 Å and 1 Pd at 2.53 Å", "Ni3": "2 P at 2.20 Å, 6 Ni at 2.34 to 2.71 Å and 2 Pd at 2.61 and 2.86 Å", "Ni4": "2 P at 2.22 and 2.81 Å, 8 Ni at 2.39 to 2.77 Å and 2 Pd at 2.58 and 2.63 Å [1 more P at 3.05 Å]", "Pd": "12 Ni at 2.53 to 2.86 Å [distorted icosahedron]", "P": "9 Ni (8 at 2.19 to 2.38 and 1 at 2.81 Å)"}, "lowest_mixture_of_other_formulas": [{"formula": "Ni3P", "space_group": "I-4", "share_of_atoms": 0.364, "formation_energy_eV_per_atom": -0.438, "structure_is_from": "the Materials Project"}, {"formula": "Ni2PdP", "space_group": "Cmcm", "share_of_atoms": 0.364, "formation_energy_eV_per_atom": -0.487, "structure_is_from": "the Materials Project"}, {"formula": "Ni", "share_of_atoms": 0.273}], "energy_above_that_mixture_meV_per_atom": 107}, "structure": {"cell": {"a": 4.405, "b": 4.952, "c": 6.371, "alpha": 108.53, "beta": 99.61, "gamma": 104.95}, "sites": [["Ni", "2i", 0.145, 0.8721, 0.3717], ["Ni", "2i", 0.2042, 0.4077, 0.4003], ["Ni", "2i", 0.2593, 0.5761, 0.972], ["Ni", "2i", 0.4038, 0.8896, 0.7619], ["Pd", "1a", 0, 0, 0], ["P", "2i", 0.4078, 0.3005, 0.6892]], "relaxed_in": "r²SCAN", "before_relaxation": {"source": "a calculated one from the Alexandria database", "space_group": "P-1", "cell": {"a": 4.448, "b": 5.001, "c": 6.453, "alpha": 108.57, "beta": 99.73, "gamma": 104.79}, "sites": [["Ni", "2i", 0.1454, 0.8729, 0.3715], ["Ni", "2i", 0.2045, 0.4076, 0.4001], ["Ni", "2i", 0.2594, 0.5755, 0.9722], ["Ni", "2i", 0.4035, 0.8891, 0.7619], ["Pd", "1a", 0, 0, 0], ["P", "2i", 0.408, 0.3006, 0.6891]]}}, "notes_on_the_results": {"notes": ["Through its 3 P, Ni1 shares edges with 2 Ni, and corners with 20 Ni (Ni–P–Ni 64 to 142°). Through their 2 P, Ni2 and Ni3 each share an edge with 1 Ni, and corners with 14 Ni (Ni–P–Ni 55 to 152°). Through its 2 P, Ni4 shares corners with 16 Ni (Ni–P–Ni 55 to 159°). That count leaves out Pd.", "The formation energy is relative to ferromagnetic fcc Ni, fcc Pd (ferromagnetic in r²SCAN, unlike the real metal; the moments lower that metal by about 10 meV per Pd atom) and black P (measured enthalpies usually start from red P or else from white P, which lies higher).", "No lower state came from starting with parallel or opposed spins. The first, coarse run had moments, which died in the relaxation."]}, "run_times": {"relaxation_and_ground_state": ["The learned potential PET-OMat, first guess at the structure, which DFT may not use (11 atoms): 8 s on 4 vCPUs (AMD EPYC).", "r²SCAN single point (11 atoms, 72 k-points, spin-polarised): 23 s on 4 vCPUs (Intel Xeon).", "r²SCAN single point, 22 runs: from 5 s (11 atoms, 280 k-points, light settings) to 83 s (22 atoms, 168 k-points, spin-polarised, light settings) on 16 vCPUs, summing to 13 min.", "r²SCAN relaxation, 2 runs (11 atoms, 378 k-points, spin-polarised): 33 s (6 steps) and 51 s (7 steps) on 16 vCPUs (AMD EPYC).", "r²SCAN single point with band energies (11 atoms, 384 k-points, bands at 934 k-points): 21 s on 16 vCPUs (AMD EPYC).", "Together these used 3.9 vCPU-hours."]}}